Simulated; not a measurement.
{"formula": "Na3Sr(CO3)(PO4)", "space_group": "P2_1", "property": "second-order optical susceptibility", "method": {"name": "r²SCAN perturbation theory to third order, for the electrons at low frequency with the ions held", "program": "The DFT code, with our own scripts for the figures over directions", "known_error": "In our tests on 17 crystals with gaps over 1.5 eV in r²SCAN, a main entry was typically 15% from the one measured with infrared light and at worst 3 times it, in NaNO₂, and small entries were far rougher."}, "notes": ["The response has local fields but no excitons, and keeps r²SCAN's own gap, which is about 5.1 eV on its k-mesh, though a mesh can miss the band edges.", "d is half of χ⁽²⁾, in Voigt's notation with x along a, y along b and z normal to both. Symmetry, and Kleinman's at low frequency, gives the entries that aren't listed, and all change sign in the inverted crystal.", "A powder's d is Kurtz and Perry's root mean square over orientations, which ignores phase matching. The largest d is a size, without its sign.", "Miller's ratio is the powder's d over the cube of the mean linear susceptibility.", "The remaining notes are on the crystal's structure and ground state.", "The gap in r²SCAN is typically 20 to 30% too narrow, by our tests."], "caution": "The crystal's structure or ground state is in some doubt; see the notes after the results.", "structure": {"cell": {"a": 5.28, "b": 6.864, "c": 9.096, "beta": 91.31}, "sites": [["Na", "2a", 0.0142, 0, 0.337], ["Na", "2a", 0.0223, 0.3264, 0.0261], ["Na", "2a", 0.4892, 0.2724, 0.4688], ["Sr", "2a", 0.4704, 0.5969, 0.1803], ["C", "2a", 0.0227, 0.071, 0.6527], ["P", "2a", 0.4909, 0.5555, 0.8256], ["O", "2a", 0.0259, 0.1135, 0.7923], ["O", "2a", 0.187, 0.5735, 0.421], ["O", "2a", 0.2313, 0.0297, 0.5892], ["O", "2a", 0.357, 0.9438, 0.0544], ["O", "2a", 0.2223, 0.5892, 0.8832], ["O", "2a", 0.4734, 0.4264, 0.6871], ["O", "2a", 0.3677, 0.2452, 0.2134]], "relaxed_in": "r²SCAN", "starting_structure": "a calculated one from the Materials Project"}, "values": {"powder_d_pm_per_V": 0.23, "largest_d_with_pump_and_harmonic_polarised_alike_pm_per_V": 0.33, "light_polarised_for_that_d": "at θ = 32° from z and φ = 77° from x", "d_pm_per_V": {"d23": -0.32, "d22": 0.27, "d16": -0.14, "d14": -0.03}, "refractive_indices_for_light_polarised": {"along b": 1.533, "at θ = 7° from z and φ = 0° from x": 1.562, "at θ = 83° from z and φ = 180° from x": 1.57}, "miller_ratio_pm_per_V": 0.082}, "measured": ["Measured: refractive index 1.564 (crawfordite, at 589 nm, middle principal value, natural sample, about 0.81 Sr per formula).", "Measured: refractive index 1.52 (crawfordite, at 589 nm, least principal value)."], "ground_state": {"method": "r²SCAN", "program": "dft", "energy_above_hull_meV_per_atom": 10, "magnetic_order": "none"}, "notes_on_the_results": {"notes": ["The remaining notes are on the crystal's structure and ground state.", "The crystal's relaxation moved far from the starting structure.", "Learned potentials relaxed some other structures of this formula and put them higher, and DFT didn't calculate them, so one may still be lower."]}, "run_times": {"this_property": ["r²SCAN DFPT Raman tensors and χ⁽²⁾ with their ground state (26 atoms, 18 k-points, 36-point k-mesh for the density and further k-points of its own for the field's response): 90 s on 16 vCPUs (AMD EPYC)."]}}